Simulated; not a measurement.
{"formula": "Cu2HgSnTe4", "space_group": "I-42m", "property": "dilute substitutional solute", "of": {"solute": "Co"}, "method": {"name": "r²SCAN+rVV10 supercell, relaxed in a fixed cell and corrected for its strain", "program": "dft", "known_error": "In pure non-magnetic metals, plain r²SCAN missed 22 measured heats of solution by 0.13 eV on average and up to 0.5, 32 changes of volume by 0.6 Å³ and up to 3.8, with transition metals' the worst, and 18 bindings with a vacancy by 0.07 eV and up to 0.2, and all three heats at saturation were 0.3 to 0.7 eV too high; no compound was checked."}, "notes": ["One atom of Co took the place of one of Hg or Cu or Sn or Te in a supercell of 48 atoms that repeats every 11.6 Å, and the atoms were relaxed in the fixed cell. Each of four unlike sites was calculated.", "The values leave out spin–orbit coupling.", "The remaining notes are on the crystal's structure and ground state.", "r²SCAN+rVV10 puts Cu's and Ag's filled d levels too high, so such a compound's gap is typically 0.6 to 1.1 eV too narrow, and can close."], "caution": "Some of these results are doubtful; see the notes after them.", "values": {"replaces": "Hg", "heat_of_solution_from_its_element_eV": 0.2, "chemical_potential_of_the_replaced_atom_for_that_heat_from_its_element_eV": -0.25, "heat_of_solution_at_saturation_eV": 0.54, "change_of_volume_Å3_per_solute_atom": -18.3, "solute_moment_μB": 2.2}, "structure": {"cell": {"a": 6.22, "c": 12.295}, "sites": [["Cu", "4d", 0, 0.5, 0.25], ["Hg", "2a", 0, 0, 0], ["Sn", "2b", 0, 0, 0.5], ["Te", "8i", 0.2476, 0.2476, 0.3574]], "relaxed_in": "r²SCAN+rVV10", "starting_structure": "a calculated one from the Materials Project"}, "ground_state": {"method": "r²SCAN+rVV10", "program": "dft", "energy_above_hull_meV_per_atom": 2, "magnetic_order": "none"}, "notes_on_the_results": {"notes": ["Its heat of solution on Hg is 0.20 eV, counted from ferromagnetic fcc Co (space group Fm-3m, lower in r²SCAN+rVV10 than its usual form). That is for the growth of the host that favours the solute most, with a chemical potential, counted from the element at 0 K, of −0.25 eV for Hg, in equilibrium with solid HgTe from the Materials Project, solid SnTe from the Materials Project and solid Sn₄Te₅ (structure by analogy). The heat would be 0.43 eV on Cu, 0.43 eV on Sn and 2.68 eV on Te, in the growth that favours each. So those differences needn't be site preferences. The Co prefers the site of Hg to that of Sn by 0.23 eV where the host is grown poorest in Hg or Cu or Sn or Te. At saturation the heat on Hg is 0.54 eV, with chemical potentials, counted from the elements at 0 K, of −0.18 eV for Co and −0.10 eV for Hg, in equilibrium with elemental Cu, solid HgTe from the Materials Project, solid SnTe from the Materials Project, solid Cu₅Sn₂Te₇ from the Materials Project and solid CuCo₂Te₄ (structure by analogy). That heat depends on how stable solid CuCo₂Te₄ really is, for which only a predicted structure was used. The higher the heat at saturation, the less dissolves. r²SCAN puts the magnetic metal Co too low in energy beside many of its compounds, so a heat that is counted from it may be some tenths of an eV too high, above all where the solute loses its moment.", "With the Co on Hg, relaxing moves the nearest atoms: 4 Te by 0.22 Å inwards. The Co stays on the site, and as nearest neighbours has 4 Te at 2.60 Å. By the cell's stress and the host's bulk modulus, each atom of Co would shrink the crystal by 18.3 Å³, or 62% of a mean atom's volume. For the fixed cell's strain, 0.03 eV has been taken off its energy there. For a large misfit, larger cells changed the heats by up to 0.2 eV in our three tests, and may change them by more. The Co has a moment of 2.24 μB. A real solute's may fluctuate or be screened, which this calculation can't show, and its size and heat depend on it. The cell has a net moment of 2.92 μB, along the solute's.", "On Cu the Co would change the volume by +0.6 Å³, has a moment of 1.87 μB, and has 4 Te at 2.55 to 2.58 Å. On Sn it would change the volume by −23.9 Å³, has a moment of 2.15 μB, and has 4 Te at 2.57 Å. On Te it would change the volume by −24.0 Å³, ends 1.46 Å off the site, has a moment of 1.82 μB, and has 2 Cu at 2.58 Å, 1 Hg at 2.61 Å, 1 Sn at 2.61 Å and 2 Te at 2.75 Å.", "No site between the atoms was calculated. Each cell was relaxed again after the Co had been pushed 0.3 Å off its place, so that no symmetry could hold it. That gained no more than 0.02 eV. A lower form may still have been missed. Zero-point motion and the entropy of vibrations are left out.", "Only the neutral solute was calculated. The host's bands only touch or overlap slightly, so the real crystal may have a gap, and a charged solute may then cost less."]}, "run_times": {"this_property": ["Choice of a supercell: 3 s on 16 vCPUs (Intel Xeon).", "r²SCAN+rVV10 single point (8 atoms, 720 k-points): 59 s on 16 vCPUs (AMD EPYC).", "r²SCAN+rVV10 single point, 10 runs: from 47 s (8 atoms, 720 k-points) to 13 min (48 atoms, 120 k-points, spin-polarised) on 16 vCPUs (AMD EPYC), summing to 54 min.", "r²SCAN+rVV10 relaxation in a fixed cell, 16 runs (48 atoms, 12 k-points): from 57 s (4 steps) to 5.1 min (spin-polarised, 8 steps) on 16 vCPUs (AMD EPYC), summing to 40 min.", "Together these used 26 vCPU-hours.", "Its runs, timed or not, include those on the perfect crystal, but not any shared ones behind its elements' energies and its competing phases."]}}